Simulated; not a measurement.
{"material": "amorphous SnTiO₄ on GaN", "family": "amorphous insulators on GaN and silicon carbide", "design": {"channel": "GaN", "host": "Ti", "guest": "Sn", "share": 0.5, "nitrogen": 0}, "what": "one periodic stack of amorphous SnTiO₄ and GaN(0001), with two interfaces", "formula": "Ga120Sn19Ti19H18N120O85", "method": "Quenched from the melt with the learned potential PET-MAD, and partly relaxed in r²SCAN with the channel's inner planes held. The barriers use this stack's line-up, HSE06 edges for the channel, and dielectric-dependent PBE0 edges for the vibrating glass. The channel is two mirrored halves, whose backs are capped with hydrogen and face each other across a gap.", "check_against_measurements": {"summary": "Barriers for holes were compared with 18 photoemission values from three groups, mostly of simple oxides on GaN. A change of insulator within one group's values was 0.63 eV off, against 1.03 eV for predicting no change, but among the metal oxides alone it was hardly better than predicting no change. Barriers for electrons failed the same check (1.6 eV off, no better than no change), and oxynitrides, the interface's own dipole and the other properties are unchecked.", "properties": {"barrier for holes": {"bar": "missed, with an error in a change of 0.63 eV, where 0.5 was allowed and predicting no change gives 1.03", "least_change_taken_as_resolved": "0.65 eV"}}, "failed": {"barrier for electrons": "an error in a change of 1.63 eV, against a bar of 0.50 and 1.60 for predicting no change"}}, "known_limit": "Against 12 measured cases on GaN and SiC, ten of this method's conduction edges were within about 0.8 eV, as often high as low. MgO's was about 3 eV too low, and that of an oxide of Al and Ti 1.5 eV too high. So a change in the barrier for electrons between insulators was no better than predicting none.", "caveats": ["By our own rule, a cell is partly crystallised if its cations' strongest Bragg peak is over half a perfect crystal's. Glassy ones have 0.15 to 0.4 of it, and some lie between.", "The hybrid's gaps of these glasses can miss those of real films by about 2 eV either way. Silica's is 9.9 eV against a measured 8.9 (Afanas'ev and Stesmans, 2000), and MgO's barriers on GaN are 2.3 eV for holes and 0.1 for electrons, against a measured 1.2 and 2.8 (Supardan and colleagues, 2019)."], "against_photoemission": "This very pair wasn't compared. In the check's TiO₂ on GaN, the insulator's conduction edge over the channel's valence edge is 0.53 eV above one group's measured value, and the barrier for holes is 0.34 eV above one group's measured value. This design may miss by another amount.", "quench_ps": 13.8, "partly_crystallised": false, "strongest_bragg_peak_of_the_cations": 0.263, "barriers_ev": {"electrons": 0.199, "holes": 1.132}, "r2scan_gap_at_one_k_point_ev": 1.672, "largest_force_left_ev_angstrom": 0.079, "structure_from_learned_potential": {"lattice_angstrom": [[9.567, 5.524, 0.0], [-9.567, 5.524, 0.0], [0.0, 0.0, 46.544]], "sites_fractional": [["Ga", 0.0034, 0.4991, 0.603], ["Ga", 0.1653, 0.8318, 0.6011], ["Ga", 0.0003, 0.9977, 0.6033], ["Ga", 0.1691, 0.3342, 0.6058], ["Ga", 0.3346, 0.6666, 0.6011], ["Ga", 0.3356, 0.1691, 0.6062], ["Ga", 0.4993, 0.4993, 0.6012], ["Ga", 0.6668, 0.8323, 0.6022], ["Ga", 0.4988, 0.9963, 0.6031], ["Ga", 0.6672, 0.3327, 0.6026], ["Ga", 0.8302, 0.6626, 0.6043], ["Ga", 0.8327, 0.1652, 0.6018], ["N", 0.168, 0.6676, 0.5877], ["N", 0.3332, 0.0014, 0.5904], ["N", 0.167, 0.1652, 0.5905], ["N", 0.3325, 0.4992, 0.5886], ["N", 0.5024, 0.8336, 0.5883], ["N", 0.4999, 0.3323, 0.589], ["N", 0.6679, 0.666, 0.589], ["N", 0.8346, 0.9986, 0.5891], ["N", 0.6651, 0.1638, 0.5886], ["N", 0.8365, 0.5012, 0.5897], ["N", 0.9965, 0.8297, 0.5894], ["N", 0.0015, 0.3308, 0.5897], ["Ga", 0.1667, 0.6667, 0.5466], ["Ga", 0.3338, 0.0012, 0.5478], ["Ga", 0.1673, 0.1669, 0.5483], ["Ga", 0.3325, 0.4993, 0.547], ["Ga", 0.5005, 0.8337, 0.5468], ["Ga", 0.4996, 0.3324, 0.5473], ["Ga", 0.6672, 0.6666, 0.5471], ["Ga", 0.8338, 0.9999, 0.5471], ["Ga", 0.6664, 0.1662, 0.5471], ["Ga", 0.834, 0.5005, 0.5476], ["Ga", 0.999, 0.8327, 0.5473], ["Ga", 0.001, 0.3331, 0.5476], ["N", 0.0, 0.5, 0.5333], ["N", 0.1667, 0.8333, 0.5333], ["N", 0.0, 0.0, 0.5333], ["N", 0.1667, 0.3333, 0.5333], ["N", 0.3333, 0.6667, 0.5333], ["N", 0.3333, 0.1667, 0.5333], ["N", 0.5, 0.5, 0.5333], ["N", 0.6667, 0.8333, 0.5333], ["N", 0.5, 0.0, 0.5333], ["N", 0.6667, 0.3333, 0.5333], ["N", 0.8333, 0.6667, 0.5333], ["N", 0.8333, 0.1667, 0.5333], ["Ga", 0.0, 0.5, 0.4912], ["Ga", 0.1667, 0.8333, 0.4912], ["Ga", 0.0, 0.0, 0.4912], ["Ga", 0.1667, 0.3333, 0.4912], ["Ga", 0.3333, 0.6667, 0.4912], ["Ga", 0.3333, 0.1667, 0.4912], ["Ga", 0.5, 0.5, 0.4912], ["Ga", 0.6667, 0.8333, 0.4912], ["Ga", 0.5, 0.0, 0.4912], ["Ga", 0.6667, 0.3333, 0.4912], ["Ga", 0.8333, 0.6667, 0.4912], ["Ga", 0.8333, 0.1667, 0.4912], ["N", 0.1667, 0.6667, 0.4775], ["N", 0.3333, 1.0, 0.4775], ["N", 0.1667, 0.1667, 0.4775], ["N", 0.3333, 0.5, 0.4775], ["N", 0.5, 0.8333, 0.4775], ["N", 0.5, 0.3333, 0.4775], ["N", 0.6667, 0.6667, 0.4775], ["N", 0.8333, 1.0, 0.4775], ["N", 0.6667, 0.1667, 0.4775], ["N", 0.8333, 0.5, 0.4775], ["N", 0.0, 0.8333, 0.4775], ["N", 1.0, 0.3333, 0.4775], ["Ga", 0.1667, 0.6667, 0.4354], ["Ga", 0.3333, 1.0, 0.4354], ["Ga", 0.1667, 0.1667, 0.4354], ["Ga", 0.3333, 0.5, 0.4354], ["Ga", 0.5, 0.8333, 0.4354], ["Ga", 0.5, 0.3333, 0.4354], ["Ga", 0.6667, 0.6667, 0.4354], ["Ga", 0.8333, 1.0, 0.4354], ["Ga", 0.6667, 0.1667, 0.4354], ["Ga", 0.8333, 0.5, 0.4354], ["Ga", 0.0, 0.8333, 0.4354], ["Ga", 1.0, 0.3333, 0.4354], ["N", 0.0, 0.5, 0.4217], ["N", 0.1667, 0.8333, 0.4217], ["N", 0.0, 0.0, 0.4217], ["N", 0.1667, 0.3333, 0.4217], ["N", 0.3333, 0.6667, 0.4217], ["N", 0.3333, 0.1667, 0.4217], ["N", 0.5, 0.5, 0.4217], ["N", 0.6667, 0.8333, 0.4217], ["N", 0.5, 0.0, 0.4217], ["N", 0.6667, 0.3333, 0.4217], ["N", 0.8333, 0.6667, 0.4217], ["N", 0.8333, 0.1667, 0.4217], ["Ga", 0.0, 0.5, 0.3796], ["Ga", 0.1667, 0.8333, 0.3796], ["Ga", 0.0, 0.0, 0.3796], ["Ga", 0.1667, 0.3333, 0.3796], ["Ga", 0.3333, 0.6667, 0.3796], ["Ga", 0.3333, 0.1667, 0.3796], ["Ga", 0.5, 0.5, 0.3796], ["Ga", 0.6667, 0.8333, 0.3796], ["Ga", 0.5, 0.0, 0.3796], ["Ga", 0.6667, 0.3333, 0.3796], ["Ga", 0.8333, 0.6667, 0.3796], ["Ga", 0.8333, 0.1667, 0.3796], ["N", 0.1667, 0.6667, 0.3659], ["N", 0.3333, 1.0, 0.3659], ["N", 0.1667, 0.1667, 0.3659], ["N", 0.3333, 0.5, 0.3659], ["N", 0.5, 0.8333, 0.3659], ["N", 0.5, 0.3333, 0.3659], ["N", 0.6667, 0.6667, 0.3659], ["N", 0.8333, 1.0, 0.3659], ["N", 0.6667, 0.1667, 0.3659], ["N", 0.8333, 0.5, 0.3659], ["N", 0.0, 0.8333, 0.3659], ["N", 1.0, 0.3333, 0.3659], ["H", 0.3333, 1.0, 0.3439], ["H", 0.1667, 0.1667, 0.3439], ["H", 0.3333, 0.5, 0.3439], ["H", 0.5, 0.8333, 0.3439], ["H", 0.6667, 0.6667, 0.3439], ["H", 0.6667, 0.1667, 0.3439], ["H", 0.8333, 0.5, 0.3439], ["H", 0.0, 0.8333, 0.3439], ["H", 1.0, 0.3333, 0.3439], ["Ga", 0.996, 0.4986, 0.9998], ["Ga", 0.1641, 0.8333, 0.9988], ["Ga", 0.9985, 0.9998, 0.9986], ["Ga", 0.1633, 0.3328, 0.0005], ["Ga", 0.3306, 0.6663, 0.0012], ["Ga", 0.3295, 0.1662, 0.0004], ["Ga", 0.4945, 0.4992, 0.0015], ["Ga", 0.6651, 0.8326, 0.0001], ["Ga", 0.4966, 0.997, 0.001], ["Ga", 0.6653, 0.3336, 0.0005], ["Ga", 0.8307, 0.6653, 0.9995], ["Ga", 0.8323, 0.1653, 0.0001], ["N", 0.1636, 0.6666, 0.0135], ["N", 0.3313, 0.0009, 0.014], ["N", 0.163, 0.1661, 0.0136], ["N", 0.3281, 0.4978, 0.0145], ["N", 0.4992, 0.8321, 0.0145], ["N", 0.4953, 0.3315, 0.0142], ["N", 0.663, 0.6662, 0.014], ["N", 0.8322, 0.9986, 0.0136], ["N", 0.665, 0.1655, 0.0132], ["N", 0.8314, 0.5003, 0.0144], ["N", 0.9962, 0.8332, 0.013], ["N", 0.9977, 0.3319, 0.0141], ["Ga", 0.166, 0.6668, 0.0554], ["Ga", 0.3328, 1.0, 0.0556], ["Ga", 0.166, 0.1664, 0.0556], ["Ga", 0.3326, 0.4996, 0.0561], ["Ga", 0.5004, 0.8331, 0.056], ["Ga", 0.4993, 0.3328, 0.0558], ["Ga", 0.6667, 0.667, 0.0557], ["Ga", 0.8336, 0.9998, 0.0554], ["Ga", 0.6667, 0.1667, 0.0555], ["Ga", 0.8334, 0.5004, 0.0557], ["Ga", 0.9995, 0.8334, 0.055], ["Ga", 0.9999, 0.3334, 0.0557], ["N", 0.0, 0.5, 0.0696], ["N", 0.1667, 0.8333, 0.0696], ["N", 0.0, 0.0, 0.0696], ["N", 0.1667, 0.3333, 0.0696], ["N", 0.3333, 0.6667, 0.0696], ["N", 0.3333, 0.1667, 0.0696], ["N", 0.5, 0.5, 0.0696], ["N", 0.6667, 0.8333, 0.0696], ["N", 0.5, 0.0, 0.0696], ["N", 0.6667, 0.3333, 0.0696], ["N", 0.8333, 0.6667, 0.0696], ["N", 0.8333, 0.1667, 0.0696], ["Ga", 0.0, 0.5, 0.1116], ["Ga", 0.1667, 0.8333, 0.1116], ["Ga", 0.0, 0.0, 0.1116], ["Ga", 0.1667, 0.3333, 0.1116], ["Ga", 0.3333, 0.6667, 0.1116], ["Ga", 0.3333, 0.1667, 0.1116], ["Ga", 0.5, 0.5, 0.1116], ["Ga", 0.6667, 0.8333, 0.1116], ["Ga", 0.5, 0.0, 0.1116], ["Ga", 0.6667, 0.3333, 0.1116], ["Ga", 0.8333, 0.6667, 0.1116], ["Ga", 0.8333, 0.1667, 0.1116], ["N", 0.1667, 0.6667, 0.1254], ["N", 0.3333, 1.0, 0.1254], ["N", 0.1667, 0.1667, 0.1254], ["N", 0.3333, 0.5, 0.1254], ["N", 0.5, 0.8333, 0.1254], ["N", 0.5, 0.3333, 0.1254], ["N", 0.6667, 0.6667, 0.1254], ["N", 0.8333, 1.0, 0.1254], ["N", 0.6667, 0.1667, 0.1254], ["N", 0.8333, 0.5, 0.1254], ["N", 0.0, 0.8333, 0.1254], ["N", 1.0, 0.3333, 0.1254], ["Ga", 0.1667, 0.6667, 0.1674], ["Ga", 0.3333, 1.0, 0.1674], ["Ga", 0.1667, 0.1667, 0.1674], ["Ga", 0.3333, 0.5, 0.1674], ["Ga", 0.5, 0.8333, 0.1674], ["Ga", 0.5, 0.3333, 0.1674], ["Ga", 0.6667, 0.6667, 0.1674], ["Ga", 0.8333, 1.0, 0.1674], ["Ga", 0.6667, 0.1667, 0.1674], ["Ga", 0.8333, 0.5, 0.1674], ["Ga", 0.0, 0.8333, 0.1674], ["Ga", 1.0, 0.3333, 0.1674], ["N", 0.0, 0.5, 0.1812], ["N", 0.1667, 0.8333, 0.1812], ["N", 0.0, 0.0, 0.1812], ["N", 0.1667, 0.3333, 0.1812], ["N", 0.3333, 0.6667, 0.1812], ["N", 0.3333, 0.1667, 0.1812], ["N", 0.5, 0.5, 0.1812], ["N", 0.6667, 0.8333, 0.1812], ["N", 0.5, 0.0, 0.1812], ["N", 0.6667, 0.3333, 0.1812], ["N", 0.8333, 0.6667, 0.1812], ["N", 0.8333, 0.1667, 0.1812], ["Ga", 0.0, 0.5, 0.2232], ["Ga", 0.1667, 0.8333, 0.2232], ["Ga", 0.0, 0.0, 0.2232], ["Ga", 0.1667, 0.3333, 0.2232], ["Ga", 0.3333, 0.6667, 0.2232], ["Ga", 0.3333, 0.1667, 0.2232], ["Ga", 0.5, 0.5, 0.2232], ["Ga", 0.6667, 0.8333, 0.2232], ["Ga", 0.5, 0.0, 0.2232], ["Ga", 0.6667, 0.3333, 0.2232], ["Ga", 0.8333, 0.6667, 0.2232], ["Ga", 0.8333, 0.1667, 0.2232], ["N", 0.1667, 0.6667, 0.237], ["N", 0.3333, 1.0, 0.237], ["N", 0.1667, 0.1667, 0.237], ["N", 0.3333, 0.5, 0.237], ["N", 0.5, 0.8333, 0.237], ["N", 0.5, 0.3333, 0.237], ["N", 0.6667, 0.6667, 0.237], ["N", 0.8333, 1.0, 0.237], ["N", 0.6667, 0.1667, 0.237], ["N", 0.8333, 0.5, 0.237], ["N", 0.0, 0.8333, 0.237], ["N", 1.0, 0.3333, 0.237], ["H", 0.3333, 1.0, 0.2589], ["H", 0.1667, 0.1667, 0.2589], ["H", 0.3333, 0.5, 0.2589], ["H", 0.5, 0.8333, 0.2589], ["H", 0.6667, 0.6667, 0.2589], ["H", 0.6667, 0.1667, 0.2589], ["H", 0.8333, 0.5, 0.2589], ["H", 0.0, 0.8333, 0.2589], ["H", 1.0, 0.3333, 0.2589], ["O", 0.5999, 0.2063, 0.8113], ["O", 0.1649, 0.0165, 0.9124], ["O", 0.8346, 0.8962, 0.8049], ["O", 0.6646, 0.8249, 0.6426], ["Ti", 0.1655, 0.1614, 0.9345], ["O", 0.594, 0.065, 0.8607], ["Ti", 0.4722, 0.8165, 0.6701], ["Sn", 0.8248, 0.9887, 0.6656], ["O", 0.3543, 0.9731, 0.8362], ["O", 0.6374, 0.9493, 0.8158], ["O", 0.5822, 0.2796, 0.8715], ["O", 0.974, 0.9647, 0.6432], ["O", 0.7955, 0.6484, 0.9609], ["O", 0.9553, 0.8718, 0.8505], ["Ti", 0.7713, 0.5442, 0.758], ["O", 0.8773, 0.4559, 0.7536], ["Ti", 0.4263, 0.4097, 0.732], ["Ti", 0.6808, 0.8442, 0.7782], ["O", 0.5081, 0.9903, 0.643], ["O", 0.0451, 0.8889, 0.7727], ["O", 0.1589, 0.846, 0.9604], ["O", 0.3352, 0.238, 0.7548], ["O", 0.5514, 0.7621, 0.8545], ["Sn", 0.0056, 0.8573, 0.8905], ["Ti", 0.6499, 0.4945, 0.9462], ["O", 0.6545, 0.9958, 0.9146], ["O", 0.4159, 0.2595, 0.8134], ["Ti", 0.9672, 0.2464, 0.8716], ["Sn", 0.9902, 0.8107, 0.6677], ["O", 0.8817, 0.2083, 0.7352], ["O", 0.9725, 0.148, 0.6877], ["O", 0.8116, 0.1397, 0.6417], ["O", 0.3472, 0.7666, 0.7976], ["Ti", 0.464, 0.3408, 0.8872], ["O", 0.35, 0.1849, 0.6455], ["O", 0.6106, 0.473, 0.9087], ["Ti", 0.0602, 0.2494, 0.717], ["O", 0.005, 0.1805, 0.9145], ["O", 0.1215, 0.5168, 0.7878], ["Sn", 0.6577, 0.1671, 0.661], ["Ti", 0.2673, 0.2808, 0.834], ["O", 0.6699, 0.8561, 0.9599], ["O", 0.7575, 0.7682, 0.7541], ["O", 0.5356, 0.6855, 0.7962], ["O", 0.8446, 0.0693, 0.8593], ["O", 0.3412, 0.4634, 0.8159], ["O", 0.0327, 0.6497, 0.6869], ["O", 0.4865, 0.4929, 0.9613], ["Sn", 0.7427, 0.1584, 0.8248], ["O", 0.8439, 0.8732, 0.9038], ["O", 0.1431, 0.1551, 0.8083], ["O", 0.8252, 0.6155, 0.7931], ["O", 0.8136, 0.8163, 0.6899], ["Ti", 0.1531, 0.1491, 0.7693], ["O", 0.3304, 0.8319, 0.9149], ["Sn", 0.9782, 0.3412, 0.9366], ["O", 0.3948, 0.536, 0.7479], ["Ti", 0.4591, 0.161, 0.8408], ["Ti", 0.9371, 0.7884, 0.808], ["O", 0.978, 0.4812, 0.9614], ["O", 0.0564, 0.5189, 0.6405], ["O", 0.0605, 0.7153, 0.8938], ["Ti", 0.5258, 0.5994, 0.835], ["O", 0.1661, 0.3372, 0.9592], ["O", 0.5021, 0.5046, 0.641], ["O", 0.8154, 0.6629, 0.6457], ["Ti", 0.0272, 0.5853, 0.7245], ["O", 0.6322, 0.933, 0.7529], ["O", 0.3192, 0.7808, 0.6882], ["O", 0.7075, 0.6645, 0.838], ["O", 0.1489, 0.4912, 0.9123], ["O", 0.0856, 0.7728, 0.8169], ["O", 0.4496, 0.4538, 0.8617], ["O", 0.5958, 0.1748, 0.7556], ["O", 0.6836, 0.3316, 0.641], ["O", 0.0012, 0.0302, 0.9587], ["O", 0.8881, 0.3166, 0.8487], ["O", 0.3379, 0.0264, 0.7776], ["Sn", 0.3196, 0.5735, 0.7837], ["O", 0.1944, 0.3476, 0.6443], ["Sn", 0.6392, 0.6432, 0.6695], ["O", 0.6572, 0.2225, 0.7003], ["O", 0.0206, 0.0703, 0.7394], ["Sn", 0.3303, 0.4984, 0.9352], ["Sn", 0.9413, 0.8625, 0.7323], ["O", 0.4828, 0.1277, 0.9156], ["Ti", 0.4805, 0.2022, 0.7764], ["O", 0.2933, 0.1453, 0.9603], ["Sn", 0.7692, 0.8757, 0.8466], ["Sn", 0.2081, 0.8264, 0.7828], ["Ti", 0.1723, 0.6736, 0.6596], ["Sn", 0.8291, 0.0019, 0.9336], ["O", 0.135, 0.3007, 0.7609], ["O", 0.2566, 0.3149, 0.7055], ["O", 0.3116, 0.3201, 0.9154], ["Ti", 0.6368, 0.1561, 0.8958], ["O", 0.8461, 0.1658, 0.9603], ["O", 0.8314, 0.2748, 0.9044], ["O", 0.157, 0.7202, 0.7464], ["O", 0.3206, 0.1874, 0.8628], ["O", 0.6583, 0.9881, 0.6882], ["O", 0.3423, 0.7015, 0.6399], ["O", 0.6461, 0.3459, 0.962], ["Sn", 0.6776, 0.097, 0.728], ["Sn", 0.444, 0.8565, 0.8367], ["O", 0.5209, 0.4571, 0.6948], ["O", 0.1397, 0.8094, 0.6413], ["Sn", 0.3453, 0.3402, 0.6652], ["O", 0.5833, 0.4235, 0.7549], ["O", 0.4662, 0.9637, 0.9622], ["Ti", 0.2031, 0.6755, 0.8941], ["O", 0.2827, 0.7038, 0.8607], ["O", 0.4506, 0.6618, 0.9113], ["O", 0.8707, 0.1946, 0.7934], ["O", 0.1352, 0.2925, 0.8579], ["O", 0.0852, 0.9182, 0.7019], ["Sn", 0.4961, 0.827, 0.9361], ["O", 0.3515, 0.6597, 0.9622], ["Sn", 0.9759, 0.3505, 0.7677], ["O", 0.0751, 0.447, 0.7221], ["O", 0.883, 0.6533, 0.7283], ["O", 0.5077, 0.6934, 0.6873], ["Sn", 0.3175, 0.986, 0.9383]]}, "structure_after_r2scan": {"lattice_angstrom": [[9.567, 5.524, 0.0], [-9.567, 5.524, 0.0], [0.0, 0.0, 46.544]], "sites_fractional": [["Ga", 0.0048, 0.4994, 0.6031], ["Ga", 0.1668, 0.8319, 0.6012], ["Ga", 0.0018, 0.9985, 0.6029], ["Ga", 0.1712, 0.3347, 0.6053], ["Ga", 0.3359, 0.6673, 0.6015], ["Ga", 0.3371, 0.1698, 0.6058], ["Ga", 0.5013, 0.5005, 0.601], ["Ga", 0.6687, 0.8329, 0.6022], ["Ga", 0.5002, 0.9966, 0.6032], ["Ga", 0.6682, 0.3324, 0.6029], ["Ga", 0.832, 0.6635, 0.6041], ["Ga", 0.8336, 0.1659, 0.6017], ["N", 0.1694, 0.6676, 0.5879], ["N", 0.3347, 0.0015, 0.5904], ["N", 0.1685, 0.1656, 0.5903], ["N", 0.3345, 0.5008, 0.5886], ["N", 0.5036, 0.8338, 0.5885], ["N", 0.5018, 0.3334, 0.589], ["N", 0.6699, 0.6671, 0.589], ["N", 0.8359, 0.9994, 0.5891], ["N", 0.6659, 0.164, 0.5887], ["N", 0.8374, 0.5011, 0.59], ["N", 0.9983, 0.8301, 0.5894], ["N", 0.003, 0.3316, 0.5898], ["Ga", 0.1669, 0.6666, 0.5467], ["Ga", 0.334, 0.0013, 0.5478], ["Ga", 0.1674, 0.167, 0.5481], ["Ga", 0.3328, 0.4997, 0.547], ["Ga", 0.5006, 0.8337, 0.5469], ["Ga", 0.4999, 0.3326, 0.5473], ["Ga", 0.6674, 0.6668, 0.547], ["Ga", 0.8339, 0.0, 0.5471], ["Ga", 0.6663, 0.1663, 0.5471], ["Ga", 0.8341, 0.5004, 0.5477], ["Ga", 0.9992, 0.8327, 0.5472], ["Ga", 0.0012, 0.3333, 0.5476], ["N", 0.0, 0.5, 0.5333], ["N", 0.1667, 0.8333, 0.5333], ["N", 0.0, 0.0, 0.5333], ["N", 0.1667, 0.3333, 0.5333], ["N", 0.3333, 0.6667, 0.5333], ["N", 0.3333, 0.1667, 0.5333], ["N", 0.5, 0.5, 0.5333], ["N", 0.6667, 0.8333, 0.5333], ["N", 0.5, 0.0, 0.5333], ["N", 0.6667, 0.3333, 0.5333], ["N", 0.8333, 0.6667, 0.5333], ["N", 0.8333, 0.1667, 0.5333], ["Ga", 0.0, 0.5, 0.4912], ["Ga", 0.1667, 0.8333, 0.4912], ["Ga", 0.0, 0.0, 0.4912], ["Ga", 0.1667, 0.3333, 0.4912], ["Ga", 0.3333, 0.6667, 0.4912], ["Ga", 0.3333, 0.1667, 0.4912], ["Ga", 0.5, 0.5, 0.4912], ["Ga", 0.6667, 0.8333, 0.4912], ["Ga", 0.5, 0.0, 0.4912], ["Ga", 0.6667, 0.3333, 0.4912], ["Ga", 0.8333, 0.6667, 0.4912], ["Ga", 0.8333, 0.1667, 0.4912], ["N", 0.1667, 0.6667, 0.4775], ["N", 0.3333, 1.0, 0.4775], ["N", 0.1667, 0.1667, 0.4775], ["N", 0.3333, 0.5, 0.4775], ["N", 0.5, 0.8333, 0.4775], ["N", 0.5, 0.3333, 0.4775], ["N", 0.6667, 0.6667, 0.4775], ["N", 0.8333, 1.0, 0.4775], ["N", 0.6667, 0.1667, 0.4775], ["N", 0.8333, 0.5, 0.4775], ["N", 0.0, 0.8333, 0.4775], ["N", 1.0, 0.3333, 0.4775], ["Ga", 0.1667, 0.6667, 0.4354], ["Ga", 0.3333, 1.0, 0.4354], ["Ga", 0.1667, 0.1667, 0.4354], ["Ga", 0.3333, 0.5, 0.4354], ["Ga", 0.5, 0.8333, 0.4354], ["Ga", 0.5, 0.3333, 0.4354], ["Ga", 0.6667, 0.6667, 0.4354], ["Ga", 0.8333, 1.0, 0.4354], ["Ga", 0.6667, 0.1667, 0.4354], ["Ga", 0.8333, 0.5, 0.4354], ["Ga", 0.0, 0.8333, 0.4354], ["Ga", 1.0, 0.3333, 0.4354], ["N", 0.0, 0.5, 0.4217], ["N", 0.1667, 0.8333, 0.4217], ["N", 0.0, 0.0, 0.4217], ["N", 0.1667, 0.3333, 0.4217], ["N", 0.3333, 0.6667, 0.4217], ["N", 0.3333, 0.1667, 0.4217], ["N", 0.5, 0.5, 0.4217], ["N", 0.6667, 0.8333, 0.4217], ["N", 0.5, 0.0, 0.4217], ["N", 0.6667, 0.3333, 0.4217], ["N", 0.8333, 0.6667, 0.4217], ["N", 0.8333, 0.1667, 0.4217], ["Ga", 0.0, 0.5, 0.3796], ["Ga", 0.1667, 0.8333, 0.3796], ["Ga", 0.0, 0.0, 0.3796], ["Ga", 0.1667, 0.3333, 0.3796], ["Ga", 0.3333, 0.6667, 0.3796], ["Ga", 0.3333, 0.1667, 0.3796], ["Ga", 0.5, 0.5, 0.3796], ["Ga", 0.6667, 0.8333, 0.3796], ["Ga", 0.5, 0.0, 0.3796], ["Ga", 0.6667, 0.3333, 0.3796], ["Ga", 0.8333, 0.6667, 0.3796], ["Ga", 0.8333, 0.1667, 0.3796], ["N", 0.1667, 0.6667, 0.3659], ["N", 0.3333, 1.0, 0.3659], ["N", 0.1667, 0.1667, 0.3659], ["N", 0.3333, 0.5, 0.3659], ["N", 0.5, 0.8333, 0.3659], ["N", 0.5, 0.3333, 0.3659], ["N", 0.6667, 0.6667, 0.3659], ["N", 0.8333, 1.0, 0.3659], ["N", 0.6667, 0.1667, 0.3659], ["N", 0.8333, 0.5, 0.3659], ["N", 0.0, 0.8333, 0.3659], ["N", 1.0, 0.3333, 0.3659], ["H", 0.3333, 1.0, 0.3439], ["H", 0.1667, 0.1667, 0.3439], ["H", 0.3333, 0.5, 0.3439], ["H", 0.5, 0.8333, 0.3439], ["H", 0.6667, 0.6667, 0.3439], ["H", 0.6667, 0.1667, 0.3439], ["H", 0.8333, 0.5, 0.3439], ["H", 0.0, 0.8333, 0.3439], ["H", 1.0, 0.3333, 0.3439], ["Ga", 0.9971, 0.4997, 0.9994], ["Ga", 0.1658, 0.8349, 0.9985], ["Ga", 0.9989, 0.0007, 0.9983], ["Ga", 0.1638, 0.3336, 0.0004], ["Ga", 0.3318, 0.6676, 0.001], ["Ga", 0.3302, 0.1673, 0.0007], ["Ga", 0.4952, 0.5007, 0.0013], ["Ga", 0.6664, 0.8335, 0.9997], ["Ga", 0.4983, 0.9989, 0.0012], ["Ga", 0.666, 0.3351, 0.0004], ["Ga", 0.8319, 0.6665, 0.9992], ["Ga", 0.8332, 0.1668, 0.9997], ["N", 0.1648, 0.6679, 0.0132], ["N", 0.3327, 0.0022, 0.0139], ["N", 0.1632, 0.1667, 0.0135], ["N", 0.3289, 0.4988, 0.0143], ["N", 0.5008, 0.8334, 0.0142], ["N", 0.4963, 0.3334, 0.014], ["N", 0.6641, 0.6672, 0.0137], ["N", 0.833, 0.9998, 0.0131], ["N", 0.6667, 0.1674, 0.0131], ["N", 0.8327, 0.5015, 0.0141], ["N", 0.998, 0.8346, 0.0126], ["N", 0.9984, 0.3328, 0.0138], ["Ga", 0.166, 0.667, 0.0553], ["Ga", 0.3329, 0.0, 0.0557], ["Ga", 0.1658, 0.1665, 0.0556], ["Ga", 0.3326, 0.4997, 0.0561], ["Ga", 0.5006, 0.8333, 0.056], ["Ga", 0.4995, 0.3331, 0.0559], ["Ga", 0.6669, 0.6671, 0.0556], ["Ga", 0.8336, 1.0, 0.0553], ["Ga", 0.667, 0.167, 0.0555], ["Ga", 0.8336, 0.5007, 0.0556], ["Ga", 0.9997, 0.8335, 0.055], ["Ga", 0.9998, 0.3335, 0.0556], ["N", 0.0, 0.5, 0.0696], ["N", 0.1667, 0.8333, 0.0696], ["N", 0.0, 0.0, 0.0696], ["N", 0.1667, 0.3333, 0.0696], ["N", 0.3333, 0.6667, 0.0696], ["N", 0.3333, 0.1667, 0.0696], ["N", 0.5, 0.5, 0.0696], ["N", 0.6667, 0.8333, 0.0696], ["N", 0.5, 0.0, 0.0696], ["N", 0.6667, 0.3333, 0.0696], ["N", 0.8333, 0.6667, 0.0696], ["N", 0.8333, 0.1667, 0.0696], ["Ga", 0.0, 0.5, 0.1116], ["Ga", 0.1667, 0.8333, 0.1116], ["Ga", 0.0, 0.0, 0.1116], ["Ga", 0.1667, 0.3333, 0.1116], ["Ga", 0.3333, 0.6667, 0.1116], ["Ga", 0.3333, 0.1667, 0.1116], ["Ga", 0.5, 0.5, 0.1116], ["Ga", 0.6667, 0.8333, 0.1116], ["Ga", 0.5, 0.0, 0.1116], ["Ga", 0.6667, 0.3333, 0.1116], ["Ga", 0.8333, 0.6667, 0.1116], ["Ga", 0.8333, 0.1667, 0.1116], ["N", 0.1667, 0.6667, 0.1254], ["N", 0.3333, 1.0, 0.1254], ["N", 0.1667, 0.1667, 0.1254], ["N", 0.3333, 0.5, 0.1254], ["N", 0.5, 0.8333, 0.1254], ["N", 0.5, 0.3333, 0.1254], ["N", 0.6667, 0.6667, 0.1254], ["N", 0.8333, 1.0, 0.1254], ["N", 0.6667, 0.1667, 0.1254], ["N", 0.8333, 0.5, 0.1254], ["N", 0.0, 0.8333, 0.1254], ["N", 1.0, 0.3333, 0.1254], ["Ga", 0.1667, 0.6667, 0.1674], ["Ga", 0.3333, 1.0, 0.1674], ["Ga", 0.1667, 0.1667, 0.1674], ["Ga", 0.3333, 0.5, 0.1674], ["Ga", 0.5, 0.8333, 0.1674], ["Ga", 0.5, 0.3333, 0.1674], ["Ga", 0.6667, 0.6667, 0.1674], ["Ga", 0.8333, 1.0, 0.1674], ["Ga", 0.6667, 0.1667, 0.1674], ["Ga", 0.8333, 0.5, 0.1674], ["Ga", 0.0, 0.8333, 0.1674], ["Ga", 1.0, 0.3333, 0.1674], ["N", 0.0, 0.5, 0.1812], ["N", 0.1667, 0.8333, 0.1812], ["N", 0.0, 0.0, 0.1812], ["N", 0.1667, 0.3333, 0.1812], ["N", 0.3333, 0.6667, 0.1812], ["N", 0.3333, 0.1667, 0.1812], ["N", 0.5, 0.5, 0.1812], ["N", 0.6667, 0.8333, 0.1812], ["N", 0.5, 0.0, 0.1812], ["N", 0.6667, 0.3333, 0.1812], ["N", 0.8333, 0.6667, 0.1812], ["N", 0.8333, 0.1667, 0.1812], ["Ga", 0.0, 0.5, 0.2232], ["Ga", 0.1667, 0.8333, 0.2232], ["Ga", 0.0, 0.0, 0.2232], ["Ga", 0.1667, 0.3333, 0.2232], ["Ga", 0.3333, 0.6667, 0.2232], ["Ga", 0.3333, 0.1667, 0.2232], ["Ga", 0.5, 0.5, 0.2232], ["Ga", 0.6667, 0.8333, 0.2232], ["Ga", 0.5, 0.0, 0.2232], ["Ga", 0.6667, 0.3333, 0.2232], ["Ga", 0.8333, 0.6667, 0.2232], ["Ga", 0.8333, 0.1667, 0.2232], ["N", 0.1667, 0.6667, 0.237], ["N", 0.3333, 1.0, 0.237], ["N", 0.1667, 0.1667, 0.237], ["N", 0.3333, 0.5, 0.237], ["N", 0.5, 0.8333, 0.237], ["N", 0.5, 0.3333, 0.237], ["N", 0.6667, 0.6667, 0.237], ["N", 0.8333, 1.0, 0.237], ["N", 0.6667, 0.1667, 0.237], ["N", 0.8333, 0.5, 0.237], ["N", 0.0, 0.8333, 0.237], ["N", 1.0, 0.3333, 0.237], ["H", 0.3333, 1.0, 0.2589], ["H", 0.1667, 0.1667, 0.2589], ["H", 0.3333, 0.5, 0.2589], ["H", 0.5, 0.8333, 0.2589], ["H", 0.6667, 0.6667, 0.2589], ["H", 0.6667, 0.1667, 0.2589], ["H", 0.8333, 0.5, 0.2589], ["H", 0.0, 0.8333, 0.2589], ["H", 1.0, 0.3333, 0.2589], ["O", 0.6236, 0.2287, 0.8122], ["O", 0.1741, 0.0212, 0.9124], ["O", 0.8365, 0.9007, 0.8103], ["O", 0.6704, 0.8271, 0.6427], ["Ti", 0.1702, 0.1648, 0.9347], ["O", 0.5884, 0.0644, 0.8609], ["Ti", 0.4726, 0.8171, 0.6707], ["Sn", 0.8302, 0.9939, 0.6655], ["O", 0.3702, 0.9779, 0.8292], ["O", 0.6422, 0.9687, 0.8131], ["O", 0.598, 0.2875, 0.8709], ["O", 0.9774, 0.967, 0.6428], ["O", 0.8003, 0.6529, 0.9603], ["O", 0.9864, 0.8872, 0.8508], ["Ti", 0.7914, 0.5532, 0.7594], ["O", 0.9067, 0.4791, 0.7555], ["Ti", 0.4454, 0.4217, 0.7316], ["Ti", 0.6892, 0.8683, 0.781], ["O", 0.5087, 0.9879, 0.6433], ["O", 0.0663, 0.9374, 0.771], ["O", 0.1696, 0.851, 0.9599], ["O", 0.3542, 0.2483, 0.7536], ["O", 0.5743, 0.7782, 0.855], ["Sn", 0.0254, 0.8577, 0.8904], ["Ti", 0.6526, 0.4985, 0.9463], ["O", 0.6601, 0.995, 0.9136], ["O", 0.4302, 0.2635, 0.8128], ["Ti", 0.9752, 0.2472, 0.8713], ["Sn", 0.9953, 0.8146, 0.6673], ["O", 0.8959, 0.2264, 0.7326], ["O", 0.9848, 0.1583, 0.6855], ["O", 0.8115, 0.1409, 0.6415], ["O", 0.3702, 0.7673, 0.7995], ["Ti", 0.4708, 0.3395, 0.8875], ["O", 0.3538, 0.1871, 0.645], ["O", 0.6163, 0.4755, 0.9088], ["Ti", 0.0741, 0.2595, 0.7149], ["O", 0.0081, 0.1797, 0.9141], ["O", 0.1444, 0.5236, 0.7878], ["Sn", 0.6565, 0.1642, 0.6618], ["Ti", 0.2794, 0.285, 0.8339], ["O", 0.6735, 0.8543, 0.959], ["O", 0.7861, 0.8316, 0.7547], ["O", 0.5577, 0.692, 0.7977], ["O", 0.847, 0.0721, 0.8591], ["O", 0.3576, 0.467, 0.8164], ["O", 0.0373, 0.6579, 0.6883], ["O", 0.4888, 0.4984, 0.9607], ["Sn", 0.762, 0.1701, 0.8228], ["O", 0.8546, 0.8754, 0.9005], ["O", 0.1607, 0.1662, 0.8068], ["O", 0.8436, 0.6589, 0.791], ["O", 0.8204, 0.8225, 0.6898], ["Ti", 0.1708, 0.16, 0.7674], ["O", 0.3442, 0.8481, 0.9142], ["Sn", 0.9806, 0.3426, 0.9361], ["O", 0.4159, 0.5491, 0.7476], ["Ti", 0.4731, 0.1658, 0.8397], ["Ti", 0.9688, 0.8329, 0.8037], ["O", 0.9857, 0.4849, 0.9607], ["O", 0.054, 0.5198, 0.6411], ["O", 0.0784, 0.7157, 0.8942], ["Ti", 0.5426, 0.6087, 0.8368], ["O", 0.1681, 0.3373, 0.9589], ["O", 0.5079, 0.5094, 0.6408], ["O", 0.82, 0.6657, 0.6456], ["Ti", 0.0536, 0.6115, 0.7268], ["O", 0.624, 0.9453, 0.7546], ["O", 0.3198, 0.7786, 0.6892], ["O", 0.715, 0.6595, 0.8451], ["O", 0.1525, 0.4874, 0.9117], ["O", 0.1036, 0.7951, 0.8141], ["O", 0.454, 0.4527, 0.8625], ["O", 0.6432, 0.2187, 0.7574], ["O", 0.6822, 0.3275, 0.6414], ["O", 0.0019, 0.0285, 0.9579], ["O", 0.9034, 0.3228, 0.8477], ["O", 0.3763, 0.0402, 0.7726], ["Sn", 0.3411, 0.5777, 0.7842], ["O", 0.2025, 0.3515, 0.6436], ["Sn", 0.6463, 0.6484, 0.6693], ["O", 0.6388, 0.2111, 0.701], ["O", 0.0458, 0.0939, 0.735], ["Sn", 0.3307, 0.4998, 0.935], ["Sn", 0.9539, 0.8832, 0.7311], ["O", 0.4874, 0.1427, 0.9151], ["Ti", 0.5055, 0.2209, 0.7757], ["O", 0.2969, 0.1497, 0.9604], ["Sn", 0.7943, 0.8733, 0.8533], ["Sn", 0.2541, 0.8504, 0.7864], ["Ti", 0.172, 0.6719, 0.6605], ["Sn", 0.8326, 0.0035, 0.9329], ["O", 0.1529, 0.3129, 0.759], ["O", 0.272, 0.3289, 0.7044], ["O", 0.3151, 0.3223, 0.9153], ["Ti", 0.641, 0.1658, 0.8949], ["O", 0.849, 0.1674, 0.9596], ["O", 0.8357, 0.2768, 0.9036], ["O", 0.1759, 0.7486, 0.7496], ["O", 0.3344, 0.1869, 0.8621], ["O", 0.667, 0.9928, 0.6886], ["O", 0.3417, 0.7022, 0.6405], ["O", 0.6488, 0.3493, 0.9618], ["Sn", 0.688, 0.1086, 0.7293], ["Sn", 0.467, 0.8695, 0.8381], ["O", 0.5377, 0.4655, 0.6946], ["O", 0.1431, 0.8095, 0.6414], ["Sn", 0.3533, 0.3446, 0.6645], ["O", 0.6007, 0.4413, 0.7552], ["O", 0.477, 0.9739, 0.9619], ["Ti", 0.2263, 0.6807, 0.8948], ["O", 0.3016, 0.7177, 0.8608], ["O", 0.4317, 0.6651, 0.9095], ["O", 0.8859, 0.2021, 0.7908], ["O", 0.142, 0.2871, 0.8577], ["O", 0.0943, 0.9269, 0.7006], ["Sn", 0.5007, 0.8329, 0.9361], ["O", 0.357, 0.6637, 0.9619], ["Sn", 0.9984, 0.3636, 0.7662], ["O", 0.0973, 0.4733, 0.7231], ["O", 0.893, 0.6734, 0.7311], ["O", 0.5111, 0.6943, 0.687], ["Sn", 0.328, 0.9957, 0.9385]]}, "definitions": "The barrier for holes is the channel's valence edge less the insulator's, and that for electrons is the insulator's conduction edge less the channel's. By our own rule, the glass's valence edge passes over one filled level for every 20 anions, which in oxides usually puts it 0.2 to 0.7 eV under the highest, and with nitrogen can put it further. Its conduction edge passes over up to as many empty levels that are spread over fewer than ten atoms.", "run_times": ["r²SCAN and HSE06 on the channel's crystal (4 atoms): 11 s on 16 vCPUs (Intel Xeon).", "melt, quench and vibrations of the glass with PET-MAD, 6 runs (108 atoms): 1,410 to 3,450 s each on 4 vCPUs (AMD EPYC).", "r²SCAN relaxation of the glass in the DFT code, 6 runs (108 atoms): 297 to 1,171 s each on 16 vCPUs (Intel Xeon).", "levels of the glass in the DFT code, once with HSE06 and twice with dielectric-dependent PBE0, 6 runs (108 atoms): 498 to 1,029 s each on 16 vCPUs (Intel Xeon).", "melt and quench of the insulator on the channel with PET-MAD, 10 runs (291 atoms): 561 to 1,327 s each on 16 vCPUs (AMD EPYC, Intel Xeon).", "r²SCAN relaxation of the stack in the DFT code, 10 runs (381 atoms): 349 to 1,211 s each on 16 vCPUs (Intel Xeon)."]}